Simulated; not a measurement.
{"formula": "Sc6NiGa5", "space_group": "Cmmm", "property": "magnetic moments under pressure", "method": {"name": "r²SCAN, from cells of slightly less and more volume with the shape and atoms relaxed, at 0 K", "program": "dft", "known_error": "In our tests of r²SCAN on three strongly magnetic metals, the net moment's fall with pressure was within 12% of the measured one in two of them, but three times too small in YFe₂, and in 29 crystals whose d ln m/d ln V was 1 or more, another meta-GGA found no magnetic order in half, and typically differed by a factor of two in the rest."}, "notes": ["The remaining notes are on the crystal's structure and ground state.", "r²SCAN can give a metal moments that are too large, or that the real one lacks, and can choose the wrong order."], "caution": "The crystal's structure or ground state is in some doubt; see the notes after the results.", "structure": {"cell": {"a": 4.693, "b": 14.085, "c": 6.602}, "sites": [["Sc", "4k", 0, 0, 0.2459], ["Sc", "8n", 0, 0.3365, 0.2448], ["Ni", "2b", 0.5, 0, 0], ["Ga", "2c", 0.5, 0, 0.5], ["Ga", "4i", 0, 0.1636, 0], ["Ga", "4j", 0, 0.1692, 0.5]], "relaxed_in": "r²SCAN", "starting_structure": "a calculated one from the Alexandria database"}, "values": {"log_moment_slope_with_log_volume": 0.06, "hydrostatic_bulk_modulus_GPa": 88.9}, "ground_state": {"method": "r²SCAN", "program": "dft", "energy_above_hull_meV_per_atom": 62, "magnetic_order": "ferromagnetic", "kind_of_order_is_decided_in_this_method": false}, "notes_on_the_results": {"notes": ["With 2% less and more volume (steps of 0.02 in ln V), and the shape and atoms relaxed, in the same magnetic order, the pressure changes by +1.85 and −1.70 GPa, which is a bulk modulus of 88.9 GPa. Each 1% of volume changes a by 0.33%, b by 0.34% and c by 0.34%.", "The integral of the spin density's size, which is 0.12 μB per atom, changes by −0.19% when squeezed and by +0.07% when stretched, so d ln m/d ln V is 0.06. The net moment changes by 0.000 and −0.003 μB per formula unit.", "The remaining notes are on the crystal's structure and ground state.", "The magnetic order is undecided, since the lowest states are too close to rank with confidence."]}, "run_times": {"this_property": ["r²SCAN relaxation in a fixed cell, 8 runs (12 atoms, 432 k-points, spin-polarised): from 13 s (1 step) to 88 s (3 steps) on 16 vCPUs, summing to 6.2 min."]}}